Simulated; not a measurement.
{"formula": "La2InRhO6", "space_group": "P2_1/c", "property": "infrared spectrum", "method": {"name": "r²SCAN, from the harmonic vibrations at Γ and the Born charges", "program": "dft", "known_error": "In our tests of r²SCAN on 200 measured infrared and Raman lines of 41 crystals, half of the frequencies were within 1.6% and nine in ten within 7%, soft ones worst, but no intensity was compared with a measurement."}, "notes": ["By symmetry, the optical modes are 12Ag + 12Bg, seen in Raman spectra alone; and 17Au + 16Bu, seen in infrared spectra alone.", "Only a few kinds of bond are examined in naming a mode's motion, so it may also stretch others.", "The lines are at their harmonic, transverse frequencies. Stability away from Γ wasn't calculated. Intensities are areas, averaged over directions and for a mole of the formula as it's written. A relative one has the largest as 100, and is null where symmetry forbids the line. Brackets give the direction of the field that is absorbed. Only the main shares of the kinetic energy are given.", "The remaining notes are on the crystal's structure and ground state.", "The gap of an oxide of Zn, Cd, In or tetravalent Sn in r²SCAN is often half the real one."], "caution": "Some of these results are doubtful; see the notes after them.", "structure": {"cell": {"a": 5.643, "b": 5.835, "c": 9.778, "beta": 124.56}, "sites": [["La", "4e", 0.2655, 0.0552, 0.7503], ["In", "2a", 0, 0, 0], ["Rh", "2d", 0.5, 0, 0.5], ["O", "4e", 0.1543, 0.0326, 0.2562], ["O", "4e", 0.257, 0.698, 0.0524], ["O", "4e", 0.3612, 0.2071, 0.0543]], "relaxed_in": "r²SCAN", "starting_structure": "a calculated one from the Alexandria database"}, "values": {"infrared_active_lines": 33, "strongest_line_cm-1": 401, "its_intensity_km_per_mol": 1101, "total_intensity_km_per_mol": 8056, "highest_polar_longitudinal_frequency_cm-1": 627, "lines": [{"frequency_cm-1": 74, "symmetry": "Au (∥ b)", "relative_intensity": 0, "raman_active": false, "kinetic_energy": "La 75%"}, {"frequency_cm-1": 94, "symmetry": "Ag", "relative_intensity": null, "raman_active": true, "kinetic_energy": "La 94%"}, {"frequency_cm-1": 98, "symmetry": "Bg", "relative_intensity": null, "raman_active": true, "kinetic_energy": "La 97%"}, {"frequency_cm-1": 103, "symmetry": "Au (∥ b)", "relative_intensity": 2, "raman_active": false, "kinetic_energy": "La 61%, In 34%"}, {"frequency_cm-1": 110, "symmetry": "Bu (⊥ b)", "relative_intensity": 0, "raman_active": false, "kinetic_energy": "In 47%, La 45%"}, {"frequency_cm-1": 126, "symmetry": "Ag", "relative_intensity": null, "raman_active": true, "kinetic_energy": "La 92%"}, {"frequency_cm-1": 132, "symmetry": "Ag", "relative_intensity": null, "raman_active": true, "kinetic_energy": "La 77%, O 23%"}, {"frequency_cm-1": 134, "symmetry": "Au (∥ b)", "relative_intensity": 8, "raman_active": false, "kinetic_energy": "La 34%, Rh 30%, In 20%"}, {"frequency_cm-1": 134, "symmetry": "Bu (⊥ b)", "relative_intensity": 30, "raman_active": false, "kinetic_energy": "La 36%, Rh 29%, O 29%"}, {"frequency_cm-1": 136, "symmetry": "Bg", "relative_intensity": null, "raman_active": true, "kinetic_energy": "La 60%, O 40%"}, {"frequency_cm-1": 138, "symmetry": "Bu (⊥ b)", "relative_intensity": 15, "raman_active": false, "kinetic_energy": "La 42%, Rh 27%, In 20%"}, {"frequency_cm-1": 144, "symmetry": "Bu (⊥ b)", "relative_intensity": 24, "raman_active": false, "kinetic_energy": "La 45%, Rh 22%, In 19%"}, {"frequency_cm-1": 146, "symmetry": "Au (∥ b)", "relative_intensity": 6, "raman_active": false, "kinetic_energy": "In 40%, La 25%, Rh 25%"}, {"frequency_cm-1": 154, "symmetry": "Bg", "relative_intensity": null, "raman_active": true, "kinetic_energy": "La 97%"}, {"frequency_cm-1": 165, "symmetry": "Au (∥ b)", "relative_intensity": 11, "raman_active": false, "kinetic_energy": "In 40%, Rh 28%, La 22%"}, {"frequency_cm-1": 187, "symmetry": "Bg", "relative_intensity": null, "raman_active": true, "kinetic_energy": "O 71%, La 29%"}, {"frequency_cm-1": 200, "symmetry": "Ag", "relative_intensity": null, "raman_active": true, "kinetic_energy": "O 74%, La 26%"}, {"frequency_cm-1": 210, "symmetry": "Au (∥ b)", "relative_intensity": 9, "raman_active": false, "kinetic_energy": "Rh 55%, In 23%, O 21%"}, {"frequency_cm-1": 219, "symmetry": "Bu (⊥ b)", "relative_intensity": 38, "raman_active": false, "kinetic_energy": "In 57%, O 24%, Rh 15%"}, {"frequency_cm-1": 220, "symmetry": "Bu (⊥ b)", "relative_intensity": 29, "raman_active": false, "kinetic_energy": "In 46%, Rh 36%, O 16%"}, {"frequency_cm-1": 227, "symmetry": "Au (∥ b)", "relative_intensity": 8, "raman_active": false, "kinetic_energy": "In 45%, O 33%, Rh 15%"}, {"frequency_cm-1": 229, "symmetry": "Bg", "relative_intensity": null, "raman_active": true, "kinetic_energy": "O 98%"}, {"frequency_cm-1": 229, "symmetry": "Au (∥ b)", "relative_intensity": 21, "raman_active": false, "kinetic_energy": "In 35%, O 33%, Rh 19%"}, {"frequency_cm-1": 240, "symmetry": "Bu (⊥ b)", "relative_intensity": 9, "raman_active": false, "kinetic_energy": "In 41%, La 26%, O 23%"}, {"frequency_cm-1": 243, "symmetry": "Ag", "relative_intensity": null, "raman_active": true, "kinetic_energy": "O 93%"}, {"frequency_cm-1": 248, "symmetry": "Au (∥ b)", "relative_intensity": 0, "raman_active": false, "kinetic_energy": "O 66%, Rh 20%"}, {"frequency_cm-1": 259, "symmetry": "Ag", "relative_intensity": null, "raman_active": true, "kinetic_energy": "O 98%"}, {"frequency_cm-1": 268, "symmetry": "Bu (⊥ b)", "relative_intensity": 4, "raman_active": false, "kinetic_energy": "O 71%, Rh 23%"}, {"frequency_cm-1": 272, "symmetry": "Au (∥ b)", "relative_intensity": 0, "raman_active": false, "kinetic_energy": "O 73%"}, {"frequency_cm-1": 278, "symmetry": "Bu (⊥ b)", "relative_intensity": 5, "raman_active": false, "kinetic_energy": "O 63%, Rh 33%"}, {"frequency_cm-1": 309, "symmetry": "Bg", "relative_intensity": null, "raman_active": true, "kinetic_energy": "O 97%"}, {"frequency_cm-1": 324, "symmetry": "Au (∥ b)", "relative_intensity": 67, "raman_active": false, "kinetic_energy": "O 72%, Rh 26%"}, {"frequency_cm-1": 335, "symmetry": "Bu (⊥ b)", "relative_intensity": 3, "raman_active": false, "kinetic_energy": "O 77%, Rh 16%"}, {"frequency_cm-1": 342, "symmetry": "Ag", "relative_intensity": null, "raman_active": true, "kinetic_energy": "O 98%"}, {"frequency_cm-1": 356, "symmetry": "Bg", "relative_intensity": null, "raman_active": true, "kinetic_energy": "O 92%"}, {"frequency_cm-1": 368, "symmetry": "Au (∥ b)", "relative_intensity": 0, "raman_active": false, "kinetic_energy": "O 90%"}, {"frequency_cm-1": 378, "symmetry": "Bg", "relative_intensity": null, "raman_active": true, "kinetic_energy": "O 97%"}, {"frequency_cm-1": 380, "symmetry": "Ag", "relative_intensity": null, "raman_active": true, "kinetic_energy": "O 100%"}, {"frequency_cm-1": 387, "symmetry": "Ag", "relative_intensity": null, "raman_active": true, "kinetic_energy": "O 100%"}, {"frequency_cm-1": 390, "symmetry": "Au (∥ b)", "relative_intensity": 2, "raman_active": false, "kinetic_energy": "O 87%"}, {"frequency_cm-1": 392, "symmetry": "Bu (⊥ b)", "relative_intensity": 74, "raman_active": false, "kinetic_energy": "O 84%"}, {"frequency_cm-1": 401, "symmetry": "Bu (⊥ b)", "relative_intensity": 100, "raman_active": false, "kinetic_energy": "O 83%"}, {"frequency_cm-1": 442, "symmetry": "Bu (⊥ b)", "relative_intensity": 4, "raman_active": false, "kinetic_energy": "O 98%"}, {"frequency_cm-1": 454, "symmetry": "Au (∥ b)", "relative_intensity": 13, "raman_active": false, "kinetic_energy": "O 91%"}, {"frequency_cm-1": 460, "symmetry": "Bg", "relative_intensity": null, "raman_active": true, "kinetic_energy": "O 100%"}, {"frequency_cm-1": 511, "symmetry": "Bu (⊥ b)", "relative_intensity": 3, "raman_active": false, "kinetic_energy": "O 89%", "motion": "stretches Rh–O and In–O"}, {"frequency_cm-1": 514, "symmetry": "Au (∥ b)", "relative_intensity": 89, "raman_active": false, "kinetic_energy": "O 90%", "motion": "stretches Rh–O and In–O"}, {"frequency_cm-1": 534, "symmetry": "Bu (⊥ b)", "relative_intensity": 82, "raman_active": false, "kinetic_energy": "O 90%", "motion": "stretches Rh–O and In–O"}, {"frequency_cm-1": 538, "symmetry": "Au (∥ b)", "relative_intensity": 1, "raman_active": false, "kinetic_energy": "O 89%", "motion": "stretches Rh–O and In–O"}, {"frequency_cm-1": 541, "symmetry": "Bu (⊥ b)", "relative_intensity": 59, "raman_active": false, "kinetic_energy": "O 92%", "motion": "stretches Rh–O and In–O"}, {"frequency_cm-1": 543, "symmetry": "Bg", "relative_intensity": null, "raman_active": true, "kinetic_energy": "O 100%", "motion": "stretches Rh–O and In–O"}, {"frequency_cm-1": 545, "symmetry": "Ag", "relative_intensity": null, "raman_active": true, "kinetic_energy": "O 100%", "motion": "stretches Rh–O and In–O"}, {"frequency_cm-1": 547, "symmetry": "Ag", "relative_intensity": null, "raman_active": true, "kinetic_energy": "O 100%", "motion": "stretches Rh–O and In–O"}, {"frequency_cm-1": 549, "symmetry": "Au (∥ b)", "relative_intensity": 14, "raman_active": false, "kinetic_energy": "O 88%", "motion": "stretches Rh–O and In–O"}, {"frequency_cm-1": 600, "symmetry": "Bg", "relative_intensity": null, "raman_active": true, "kinetic_energy": "O 99%", "motion": "stretches Rh–O and In–O"}, {"frequency_cm-1": 628, "symmetry": "Bg", "relative_intensity": null, "raman_active": true, "kinetic_energy": "O 100%", "motion": "stretches In–O and Rh–O"}, {"frequency_cm-1": 634, "symmetry": "Ag", "relative_intensity": null, "raman_active": true, "kinetic_energy": "O 100%", "motion": "stretches Rh–O and In–O"}]}, "ground_state": {"method": "r²SCAN", "program": "dft", "energy_above_hull_meV_per_atom": 13, "magnetic_order": "none"}, "notes_on_the_results": {"notes": ["The second strongest line, at 514 cm⁻¹, is 89% as strong as the strongest, so a small error could make them change places.", "The Born charges, as means over directions and each element's atoms, are 4.32 for La, 3.77 for In, 2.09 for Rh and −2.41 for O. A line's dipole needn't follow from the mean Born charges, since their principal values run from −3.32 to −1.66 for O."]}, "run_times": {"this_property": ["r²SCAN DFPT Γ-point phonons, permittivity and Born charges with their ground state (20 atoms, 60 k-points, further k-points of its own for the field's response): 2.2 min on 16 vCPUs (Intel Xeon)."]}}